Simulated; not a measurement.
{"formula": "Ce2NiN2", "space_group": "I4/mmm", "property": "optical response and colour of a metal", "method": {"name": "r²SCAN", "program": "dft", "known_error": "In our tests on 21 metals, its reflectance near 633 nm missed the measured one by 4 percentage points in the median, but by 19 to 28 in copper, TiN and AuAl₂, and in an earlier test by 38 in VN."}, "notes": ["The spectrum is that of independent particles, without local fields or spin–orbit coupling. The free electrons' damping isn't calculated, but taken as 0.1 eV. The transitions between bands are smeared by 0.1 eV, and their lifetimes, which would smooth peaks and dips, are left out.", "A reflectance is a flat surface's at normal incidence, and the colour is that of its mirror reflection in daylight. They and ε are means over polarisations. The film is free-standing and has that mean ε, and the sunlight is AM1.5G. The sphere is far smaller than the wavelength, and a value for a range is a mean over photon energy.", "These are the figures of the magnetic order that is given, and can change much with that order. The plasma energy and colour can be far off if the moments are false. Correlation, which makes the electrons of a narrow f band heavier, is left out, so the real plasma energies are probably lower. r²SCAN misplaces the f levels of Ce, so the transitions from or to them are unreliable.", "The lowest plasmon is taken as the first energy at which ε₁ rises through zero with an ε₂ under 2, or under 5 if that zero is sharp. The strongest peak of energy loss can lie far higher. Over 8 eV ε₁ often grazes zero, so the plasmon can be many eV wide, and another zero could have counted. Its energy hasn't been tested against measurement.", "The remaining notes are on the crystal's structure and ground state.", "r²SCAN leaves the 4f electron of trivalent Ce at the Fermi level, which can make an insulator a metal. A partly filled 4f shell has several states in r²SCAN, and a calculation can end in one that is up to 0.1 eV per atom above the lowest."], "caution": "The crystal's structure or ground state is in some doubt; see the notes after the results.", "structure": {"cell": {"a": 3.593, "c": 11.898}, "sites": [["Ce", "4e", 0, 0, 0.3539], ["Ni", "2a", 0, 0, 0], ["N", "4e", 0, 0, 0.1581]], "relaxed_in": "r²SCAN", "starting_structure": "a calculated one from the Alexandria database"}, "values": {"unscreened_plasma_energy_of_free_electrons_eV": 1.95, "least_unscreened_plasma_energy_over_polarisations_eV": 1.12, "polarisation_of_plasmon_and_onset": "across c", "lowest_plasmon_eV": 13.49, "interband_onset_eV": null, "reflectance_percent": {"450 nm": 39, "550 nm": 48, "633 nm": 47, "650 nm": 46}, "permittivity_at_633_nm": {"ε1": 9.9, "ε2": 19}, "interband_ε2": {"0.5 eV": 59, "0.75 eV": 28, "1 eV": 12, "1.25 eV": 7.3, "1.5 eV": 8.8, "2 eV": 19, "3 eV": 6.5, "5 eV": 7.1}, "colour_CIELAB": {"L*": 74, "a*": -2, "b*": 9, "C*": 9}, "sunlight_absorbed_by_an_opaque_piece_percent": 56, "daylight_through_a_10_nm_film_percent": 29, "width_of_hyperbolic_range_eV": 0.0, "absorption_of_a_small_sphere_in_water_um2_per_um3": {"400 to 700 nm": 19, "700 to 1350 nm": 7.4}, "mean_interband_ε2_from_800_to_2500_nm": 20}, "ground_state": {"method": "r²SCAN", "program": "dft", "energy_above_hull_meV_per_atom": 0, "magnetic_order": "antiferromagnetic"}, "notes_on_the_results": {"notes": ["The free electrons' plasma energy is 1.95 eV (2.3 across c and 1.1 along c). The plasmon is given for light polarised across c, where the crystal conducts best. That polarisation's ε₁ first rises through zero at 0.25 eV, but with an ε₂ of 50 that is too damped to count as a plasmon. The lowest zero that is sharp, or has little loss, is the plasmon at 13.49 eV.", "Up to 8 eV, the mean ε₂ of the transitions between bands has local peaks of 60 at 0.5 eV, 19 at 2.0 eV, 9.2 at 4.6 eV and 6.6 at 7.4 eV. For light polarised across c, the ε₂ of the transitions between bands is already over 1 at 0.3 eV, the lowest energy that is looked at, so no onset is given. A clear window, in which it stays under 1 just above the plasmon, is looked for only where the plasmon lies under 5 eV.", "At 633 nm, depending on the polarisation, it reflects 44% across c and 53% along c, a contrast of 9 points.", "Between 0.5 and 5 eV, a small sphere of it in water absorbs with its most prominent peak at 1.16 eV, where its cross-section for each volume is 13 μm² per μm³ and ε is −1.9 + 6.6i for the polarisation that absorbs most. By 5 eV that cross-section has risen further, to 47. The sphere's plasmon needs ε₁ near −3.5 and a small ε₂.", "From 4.65 eV to 5.84 eV, ε₁ is negative for one polarisation and positive for another, and that is the widest of several such stretches. But to count as hyperbolic it has to be larger in size than ε₂ in both, and no such range is 0.05 eV wide. Within that stretch it comes nearest at 4.88 eV, where ε is 3.5 + 6.6i across c and −2.7 + 9.3i along c.", "The remaining notes are on the crystal's structure and ground state.", "Only some starts reach its moments, and DFT often gives such a metal moments that the real one lacks, so this one's may not be real."]}, "run_times": {"this_property": ["r²SCAN single point with independent-particle optics (5 atoms, 1,125 k-points, 53 empty bands, k·p interpolation between the k-points, spin-polarised): 7.5 min on 4 vCPUs (AMD EPYC)."]}}